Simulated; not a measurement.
{"formula": "Y4NiTe3", "space_group": "Cmmm", "property": "relaxed structure and formation energy", "method": {"name": "r²SCAN+rVV10", "program": "dft", "known_error": "On compounds with a large volume per atom in our tests, it missed measured formation enthalpies by 0.06 eV per atom and volumes by 1.7% on average. Its competing phases and elements may have used any of our builds. Put on one zero, their energies agreed within 0.13 meV per atom in nine of ten, but about one magnetic run in fifty ended in another state."}, "notes": ["A learned potential took the relaxation's first steps, and DFT finished it. No distortion of lower symmetry was looked for, except any that an order of spins or orbitals brings, so the crystal may be unstable against one.", "The values with spin–orbit coupling rest on a further run, with no atom moved and the spins started along c. All the others leave it out.", "The hull is built from a list of measured and predicted phases of these elements, in the same method. Most of those were relaxed by a learned potential and then loosely by DFT, which in a few left the potential's cell as it was.", "In our tests the cohesive energies of 22 transition metals missed by 0.4 eV per atom on average, and a compound carries its elements' errors in proportion.", "The states at the Fermi level are averaged over about 0.1 eV.", "A label such as Y1 counts that element's sites, in the structure's order.", "Our list of phases has no other structure of this formula, so none was compared."], "caution": "Some of these results are doubtful; see the notes after them.", "values": {"formation_energy_eV_per_atom": -1.248, "energy_above_hull_meV_per_atom": 69, "cohesive_energy_eV_per_atom": 4.97, "band_gap_eV": 0.0, "states_at_fermi_level_per_eV_per_atom": 0.47, "unenhanced_sommerfeld_coefficient_mJ_per_K2_per_mol_of_atoms": 1.11, "density_g_per_cm3": 5.98, "volume_Å3_per_atom": 27.67, "magnetic_order": "antiferromagnetic", "kind_of_order_is_decided_in_this_method": true, "net_moment_μB_per_formula_unit": 0.0, "formation_energy_with_spin_orbit_eV_per_atom": -1.241, "band_gap_with_spin_orbit_eV": 0.0, "states_at_fermi_level_with_spin_orbit_per_eV_per_atom": 0.47, "dimensions_of_bonding": 3, "is_polar": false, "nearest_neighbours_Å": {"Y–Ni": 2.74, "Y–Te": 3.04}, "neighbours": {"Y1": "2 Ni at 2.81 Å and 4 Te (2 at 3.05 and 2 at 3.26 Å)", "Y2": "1 Ni at 2.74 Å and 5 Te (4 at 3.04 and 1 at 3.32 Å)", "Ni": "6 Y (2 at 2.74 and 4 at 2.81 Å) [octahedron, angles 85 to 95°]", "Te1": "6 Y (4 at 3.26 and 2 at 3.32 Å)", "Te2": "6 Y (4 at 3.04 and 2 at 3.05 Å)"}, "shortest_distances_of_other_pairs_Å": {"Y–Y": 3.78}, "lowest_mixture_of_other_formulas": [{"formula": "Y6NiTe5", "space_group": "C2/m", "share_of_atoms": 0.9, "formation_energy_eV_per_atom": -1.422, "structure_is_by_analogy": true}, {"formula": "YNi", "space_group": "Pnma", "share_of_atoms": 0.1, "formation_energy_eV_per_atom": -0.363, "structure_is_from": "the Materials Project"}], "energy_above_that_mixture_meV_per_atom": 69}, "structure": {"cell": {"a": 8.805, "b": 12.128, "c": 4.146}, "sites": [["Y", "4g", 0.2854, 0, 0], ["Y", "4j", 0, 0.2739, 0.5], ["Ni", "2c", 0.5, 0, 0.5], ["Te", "2d", 0, 0, 0.5], ["Te", "4e", 0.25, 0.25, 0]], "relaxed_in": "r²SCAN+rVV10", "before_relaxation": {"source": "a calculated one from the Alexandria database", "space_group": "Cmmm", "cell": {"a": 8.864, "b": 12.216, "c": 4.158}, "sites": [["Y", "4g", 0.2905, 0, 0], ["Y", "4j", 0, 0.2686, 0.5], ["Ni", "2c", 0.5, 0, 0.5], ["Te", "2d", 0, 0, 0.5], ["Te", "4e", 0.25, 0.25, 0]]}}, "notes_on_the_results": {"notes": ["Through its 4 Te, Y1 shares edges with 5 Y, and corners with 10 Y (Y–Te–Y 79 to 180°). Through its 5 Te, Y2 shares edges with 8 Y, and corners with 9 Y (Y–Te–Y 80 to 180°). That count leaves out Ni.", "The formation energy is relative to hcp Y (ferromagnetic in r²SCAN+rVV10, unlike the real metal; the moments lower that metal by about 40 meV per Y atom), ferromagnetic fcc Ni and trigonal Te.", "Only some starts reach its moments, and DFT often gives such a metal moments that the real one lacks, so this one's may not be real."]}, "run_times": {"relaxation_and_ground_state": ["The learned potential PET-OMat, first guess at the structure, which DFT may not use (8 atoms): 11 s on 4 vCPUs (AMD EPYC).", "r²SCAN+rVV10 single point, 7 runs (8 atoms): from 9 s (144 k-points, light settings) to 41 s (144 k-points, spin-polarised, light settings) on 4 vCPUs (AMD EPYC), summing to 2.4 min.", "r²SCAN+rVV10 single point, 5 runs (spin-polarised): from 11 s (8 atoms, 144 k-points, light settings) to 36 s (16 atoms, 192 k-points) on 16 vCPUs (AMD EPYC), summing to 1.8 min.", "r²SCAN+rVV10 relaxation, 2 runs (6 steps): 12 s (8 atoms, 180 k-points) and 56 s (16 atoms, 90 k-points, spin-polarised) on 16 vCPUs (AMD EPYC).", "r²SCAN+rVV10 single point with band energies (16 atoms, 192 k-points, bands at 114 k-points, spin-polarised): 68 s on 16 vCPUs (AMD EPYC).", "r²SCAN+rVV10 single point with density of states (16 atoms, 48 k-points, 384-point k-mesh for the density of states, spin-polarised): 31 s on 16 vCPUs (AMD EPYC).", "r²SCAN+rVV10+SOC single point with density of states (16 atoms, 48 k-points, 384-point k-mesh for the density of states): 2.0 min on 16 vCPUs (AMD EPYC).", "Together these used 1.9 vCPU-hours."]}}